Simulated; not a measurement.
{"formula": "Ca2Au3AlGe4", "space_group": "P-4m2", "property": "Bader charges", "method": {"name": "r²SCAN, with Bader's analysis of the density", "program": "our DFT code", "known_error": "In our tests on over 100 crystals, our DFT code's and VASP's mean charges of an element differed by 0.01 e in the median, and by about 0.3 e at most, in perchlorates, where our DFT code's match a calculation with all the electrons."}, "notes": ["Sites are numbered by element in the order of the structure's list, and are given only where an element's atoms differ by 0.05 e or more.", "A Bader charge is not an oxidation state: in a salt it's usually smaller, and in an alloy it also counts how the atoms share the space.", "Our own script averages the atoms' charges, and gives any maximum of the density on a bond between two like atoms of a non-metal or metalloid to those atoms.", "Electrons between the atoms, as in an electride, count as an atom's unless the density has a maximum there.", "The values leave out spin–orbit coupling."], "values": {"mean_charges_e": {"Ca": 1.45, "Au": -1.02, "Al": 1.64, "Ge": -0.37}, "charges_of_unlike_sites_e": {"Ge1": 0.13, "Ge2": 0.13, "Ge3": -0.86}, "mean_basin_volumes_Å3": {"Ca": 14.2, "Au": 25.9, "Al": 9.5, "Ge": 21.4}}, "structure": {"cell": {"a": 4.198, "c": 11.417}, "sites": [["Ca", "2g", 0, 0.5, 0.2489], ["Au", "1a", 0, 0, 0], ["Au", "2g", 0, 0.5, 0.6441], ["Al", "1b", 0.5, 0.5, 0], ["Ge", "1c", 0.5, 0.5, 0.5], ["Ge", "1d", 0, 0, 0.5], ["Ge", "2g", 0, 0.5, 0.8615]], "relaxed_in": "r²SCAN", "starting_structure": "a calculated one from the Alexandria database"}, "ground_state": {"method": "r²SCAN", "program": "our DFT code", "energy_above_hull_meV_per_atom": 86, "magnetic_order": "none"}, "run_times": {"this_property": ["Our DFT code, r²SCAN single point with Bader charges (10 atoms, 432 k-points): 39 s on 4 vCPUs (AMD EPYC)."]}}